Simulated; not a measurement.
{"formula": "Ra2YUO6", "space_group": "I4/m", "property": "electric field gradients and quadrupole couplings", "method": {"name": "r²SCAN+U (U = 1 eV on uranium)", "program": "dft", "known_error": "In our tests on 74 crystals, none a known magnet or with a U, 83 quadrupole couplings lay typically 10% from the measured ones, but small ones can be far off, and in four salts with nearly degenerate d orbitals Fe's Mössbauer splittings were mostly 1.6 to 3 times too large."}, "notes": ["The gradients are for atoms at rest. Vzz is the tensor's principal value of largest size. A coupling is the size of eQVzz/h, for the isotope's tabulated quadrupole moment Q (Stone, IAEA, INDC(NDS)-0833, 2021). A site's number counts its element's sites in the structure's order.", "Spin–orbit coupling is left out, which can move the gradients at and beside U. In our tests it moved some heavy elements' by next to nothing, and Bi's in Bi₂Se₃ by over half.", "We haven't compared a gradient at Ra with measurement, so the known error doesn't cover it.", "The gradients are those of the magnetic state, whose order, uneven filling of the orbitals or slight distortion can give a site a gradient or an asymmetry that the structure's symmetry forbids. Where it makes a site's atoms differ, the largest is given. An NQR line leaves out the hyperfine field of that order, which would split it.", "The remaining notes are on the crystal's structure and ground state.", "Nearly all the compounds of Ra from which the hull is built are copies of like elements' compounds, so a missing competing phase is likelier than usual.", "The ground state's moments on uranium are the spins alone, without the orbital moments that spin–orbit coupling brings. The real moments on uranium, and their order, may be quite different, or they may vanish.", "In our tests on UO₂, CeO₂ and CeF₃, the gap in r²SCAN+U was about 1 to 3 eV too narrow (against the measured gaps in Chen and Kaltsoyannis, J. Phys. Chem. C 126, 11426, 2022; Lukens et al., Chemical Science, 2023; and Itoh et al., Journal of Luminescence, 2009).", "With spin–orbit coupling a gap in r²SCAN+U is usually too narrow, so it needn't be nearer the real one than the gap without.", "r²SCAN+U can choose the wrong magnetic order, or give one to a crystal that really has none."], "caution": "The crystal's structure or ground state is in some doubt; see the notes after the results.", "structure": {"cell": {"a": 6.212, "c": 8.85}, "sites": [["Ra", "4d", 0, 0.5, 0.25], ["Y", "2a", 0, 0, 0], ["U", "2b", 0, 0, 0.5], ["O", "4e", 0, 0, 0.2557], ["O", "8h", 0.2253, 0.2865, 0]], "relaxed_in": "r²SCAN+U (U = 1 eV on uranium)", "starting_structure": "a guess, made by putting other elements into another crystal's structure, with its cell estimated from like compounds, by learned potentials and a fit to DFT's volumes"}, "values": {"sites": {"Ra": {"Vzz_1e21_V_per_m2": -9.15, "asymmetry": 0.0}, "Y": {"Vzz_1e21_V_per_m2": 0.046, "asymmetry": 0.02}, "U": {"Vzz_1e21_V_per_m2": null}, "O1": {"Vzz_1e21_V_per_m2": -1.09, "asymmetry": 0.0, "Vzz_axis": "along c (along its bonds to U and Y)", "isotope": "17O", "quadrupole_coupling_size_MHz": 0.678, "highest_NQR_line_MHz": 0.203}, "O2": {"Vzz_1e21_V_per_m2": -0.86, "asymmetry": 0.23, "Vzz_axis": "at right angles to c (along its bonds to U and Y)", "isotope": "17O", "quadrupole_coupling_size_MHz": 0.533, "highest_NQR_line_MHz": 0.158}}}, "ground_state": {"method": "r²SCAN+U", "program": "dft", "energy_above_hull_meV_per_atom": 0, "magnetic_order": "antiferromagnetic", "kind_of_order_is_decided_in_this_method": false}, "notes_on_the_results": {"notes": ["In 10²¹ V/m², Vzz comes out as +0.33 (asymmetry 0.00) at U. That isn't given as a value, since the f shell may be partly filled, and this calculation can't be relied on for which of its orbitals are filled.", "By Löwdin's projections, O1's p orbital along the axis of Vzz holds 1.61 electrons, and the two across it 1.65 each on average; O2's p orbital along the axis of Vzz holds 1.61 electrons, and the two across it 1.65 each on average. These counts move charge from anions to cations, so they compare only between sites with like neighbours, and to about 0.03 electron. In our tests an imbalance of under 0.2 electron followed the gradient poorly.", "The remaining notes are on the crystal's structure and ground state.", "The magnetic order is undecided, since the lowest states are too close to rank with confidence.", "The gap depends on the order: in r²SCAN+U and on the same k-points, another state, with a net moment of 1.0 μB per formula unit, has a gap that is 0.06 eV narrower.", "The electrons with a U may settle in several states, and this is the lowest that a search found in this cell."]}, "run_times": {"this_property": ["r²SCAN+U single point with electric field gradients (20 atoms, 108 k-points, spin-polarised): 47 s on 16 vCPUs (Intel Xeon).", "r²SCAN+U single point (20 atoms, 108 k-points, spin-polarised): 63 s on 16 vCPUs (Intel Xeon).", "Together these used 29 vCPU-minutes."]}}